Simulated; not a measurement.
{"material": "amorphous SiO₂/largely crystalline HfO₂ with an oxide layer of La", "family": "dipole layers between amorphous silica and largely crystalline hafnia", "design": {"dopant": "La", "codopant": null, "share": 50}, "added_cations_1e14_per_cm2": {"La": 7.26}, "method": "Learned potentials made this structure. NEP89 quenched the two films, and PET-MAD relaxed them, and then, with every mass set to 25 u, melted the middle of the stack at 5000 K, held it at 3200 K for 4.5 ps, cooled it to 1400 K in 9 ps and then to 100 K, and relaxed it. r²SCAN at 500 eV (PAW, Γ point, dipole correction) then relaxed it for up to 12 steps, towards 0.12 eV/Å. Atoms tagged 0 stayed where the potentials put them, and those tagged 2 moved as one body. The undoped stacks' and crystalline oxides' values were calculated beforehand in the DFT code, with the same PAW files. A threshold shift is the vacuum step of a blank, which is the same stack with a layer of HfO₂, less this stack's.", "check_against_measurements": "This method missed its check: for six elements, differences between mean shifts were 0.32 V off, where 0.25 was allowed and predicting no change gives 0.44. That supports a large change's direction, and not its size. The other quantities are unchecked.", "limits": "There is no silicon channel, gate metal or fixed charge, and the layer was put at the interface by hand. The potentials have no explicit long-range electrostatics. PET-MAD's energies favour large dipoles more than r²SCAN's do, so it probably exaggerates differences between layers. The slab's free faces can set its gap. The melt's height is fixed by an assumed volume for each oxide, which the added thickness mostly repeats.", "note": "This is one small glass. Its step scatters from glass to glass by 0.6 to 1.2 V, depending on the layer, so only the mean of many is a prediction. A state's shares are as the DFT code divides it among the atoms, and another division would give other shares.", "zero_of_the_shifts": "The blank only adds HfO₂ to HfO₂, which should shift nothing, yet its vacuum step lies 0.26 ± 0.05 V from that of the stack with no layer, for an unknown cause. So the zero of these shifts is unsure by about that much, and those from the blank were mostly more negative than the measured ones.", "threshold_shift_of_all_cells_V": {"mean": -0.573, "standard_error": 0.06, "cells": 127, "mean_from_the_stack_with_no_layer": -0.309}, "r2SCAN": {"vacuum_step_hafnia_less_silica_eV": -1.37, "slab_gap_eV": 4.487, "highest_filled_state_shares": {"O": 0.93, "Si": 0.01, "Hf": 0.04, "La": 0.02}, "lowest_empty_state_shares": {"O": 0.43, "Si": 0.01, "Hf": 0.39, "La": 0.17}, "threshold_shift_V": -0.256, "largest_force_left_eV_per_angstrom": 0.111, "dopants": {"La": {"effective_coordination_number": 5.52, "oxygen_bond_angstrom": 2.435, "share_of_its_oxygens_on_Si": 0.56, "share_of_its_oxygens_on_Hf": 0.65}}, "Si_O_Si_bridges": 38, "oxygens_on_one_Si": 20, "O_O_bonds": 0}, "structure_from_the_learned_potentials": {"cell_angstrom": [10.5, 10.5, 30.0], "elements": "O Si O O O O O O O O O O O Si Si Si O O Si Si O O O O Si Si O Si Si O Si O Si O O O O Si O Si Si O O O Si O O O O O Si O O O O O O O Si O Si O Si O O Si Si Si Si O O O O Hf O O O Hf O O O Hf O O Hf O O Hf Hf O O Hf O O O O Hf O O O O Hf Hf O Hf O Hf Hf O Hf O O O Hf O O Hf O O Hf O O O Hf Hf O Hf O O O O Hf Hf O O Hf O O O O O Hf O O O La O O La La O O O O O La O La La O O O La La", "tags": "10011000111011110011001000001110011011000111110101101001111000011100110012112122211122112221111112212122222121121222112122112111221221122111222111111111111111111111", "positions_angstrom": [[9.84, 8.659, 13.896], [8.002, 7.991, 6.285], [7.133, 3.147, 7.656], [7.852, 6.754, 9.863], [0.623, 6.747, 12.452], [8.863, 3.274, 5.748], [6.727, 7.056, 5.898], [1.797, 2.548, 8.735], [0.019, 5.904, 16.191], [7.006, 4.486, 10.311], [3.216, 7.876, 10.182], [3.029, 1.208, 6.821], [0.733, 9.432, 11.859], [7.486, 9.154, 16.241], [8.161, 2.818, 13.634], [3.454, 8.499, 14.56], [7.755, 9.486, 5.623], [6.931, 1.698, 5.399], [3.595, 4.027, 11.945], [4.692, 10.149, 12.383], [6.109, 5.636, 8.031], [7.339, 0.576, 7.759], [0.017, 3.55, 10.485], [2.779, 5.827, 8.637], [5.842, 5.8, 6.444], [6.678, 1.872, 8.526], [9.803, 2.257, 8.204], [6.895, 0.259, 6.201], [3.269, 9.419, 9.717], [0.481, 3.465, 17.144], [1.102, 4.732, 16.227], [10.271, 7.116, 8.416], [10.006, 3.238, 6.885], [1.691, 9.695, 9.379], [4.786, 3.293, 11.1], [5.298, 10.439, 6.203], [2.968, 5.32, 11.148], [6.401, 3.197, 11.05], [10.113, 4.796, 7.331], [2.876, 5.554, 7.037], [8.895, 7.682, 9.074], [6.932, 1.963, 10.118], [8.965, 9.929, 16.165], [3.802, 10.271, 10.998], [0.623, 8.226, 12.965], [8.711, 4.08, 14.457], [8.03, 8.326, 7.87], [4.195, 4.498, 13.361], [1.516, 6.285, 6.452], [7.73, 7.7, 16.866], [0.369, 9.832, 10.306], [4.183, 9.732, 8.368], [6.257, 10.101, 12.04], [0.881, 2.665, 6.236], [4.234, 6.1, 6.313], [9.524, 8.907, 10.016], [4.367, 0.847, 13.457], [4.194, 8.773, 13.156], [3.531, 6.319, 9.999], [3.01, 3.944, 6.843], [10.464, 6.344, 6.992], [6.355, 4.455, 5.629], [4.367, 0.51, 7.406], [4.0, 2.78, 15.816], [0.03, 0.908, 10.257], [6.539, 5.822, 9.57], [2.219, 2.569, 7.155], [7.271, 3.165, 6.043], [0.319, 2.348, 9.49], [5.149, 6.307, 10.21], [9.401, 7.14, 5.986], [5.075, 1.674, 8.309], [9.14, 9.597, 18.949], [9.149, 10.074, 24.173], [7.442, 7.247, 20.84], [0.737, 0.662, 15.357], [5.649, 8.611, 22.78], [9.107, 5.788, 20.495], [2.149, 0.834, 22.593], [2.15, 3.359, 22.781], [7.399, 0.868, 24.549], [5.531, 0.714, 20.426], [3.913, 1.938, 20.999], [5.73, 1.875, 18.837], [7.398, 7.492, 23.069], [3.897, 6.119, 24.541], [3.941, 7.226, 21.012], [0.296, 8.368, 19.175], [2.149, 10.076, 24.174], [3.9, 8.927, 24.601], [9.147, 0.828, 22.59], [7.335, 3.261, 19.208], [7.44, 1.922, 20.88], [9.43, 2.032, 13.01], [2.065, 7.257, 18.951], [9.06, 4.41, 18.932], [4.062, 5.027, 15.259], [3.899, 0.868, 24.544], [2.149, 8.609, 22.782], [7.118, 9.938, 20.332], [5.65, 6.085, 22.588], [2.268, 6.096, 20.543], [3.899, 2.244, 23.074], [9.149, 3.354, 22.785], [5.649, 4.828, 24.17], [7.396, 3.678, 24.599], [3.897, 7.495, 23.071], [0.262, 3.184, 19.226], [7.398, 8.926, 24.596], [0.343, 9.327, 15.674], [7.575, 3.077, 17.139], [0.4, 3.675, 24.599], [5.929, 4.646, 18.758], [5.65, 10.077, 24.173], [9.15, 8.606, 22.781], [0.396, 6.116, 24.549], [9.091, 0.515, 20.421], [0.634, 4.772, 20.353], [9.152, 6.078, 22.589], [2.228, 0.818, 20.463], [2.143, 6.083, 22.591], [3.9, 3.678, 24.599], [7.358, 4.718, 20.774], [7.461, 8.36, 19.036], [0.398, 7.489, 23.075], [2.314, 3.082, 12.235], [5.609, 5.934, 20.378], [0.342, 7.254, 20.959], [0.4, 8.925, 24.601], [7.398, 6.119, 24.541], [9.216, 1.817, 18.881], [2.148, 4.827, 24.173], [7.398, 2.241, 23.075], [0.308, 1.965, 20.935], [3.75, 4.844, 20.118], [0.399, 2.24, 23.073], [5.649, 3.361, 22.779], [2.627, 5.01, 16.85], [1.461, 4.112, 14.732], [0.67, 9.988, 20.344], [5.652, 0.835, 22.592], [9.149, 4.826, 24.173], [0.397, 0.866, 24.545], [9.162, 7.077, 18.935], [1.784, 8.602, 14.177], [3.772, 8.455, 17.971], [3.668, 7.052, 15.205], [1.154, 9.039, 17.424], [8.071, 5.36, 16.49], [3.96, 3.414, 18.299], [5.819, 5.206, 15.883], [6.532, 9.83, 17.405], [7.017, 3.106, 12.522], [3.825, 10.19, 19.688], [6.837, 9.458, 14.804], [5.51, 0.964, 15.67], [7.505, 1.642, 14.599], [8.213, 10.3, 12.991], [0.274, 4.449, 12.491], [2.009, 2.116, 18.957], [3.711, 9.618, 15.725], [5.648, 7.395, 18.903], [2.396, 1.933, 14.258], [9.279, 1.857, 16.391]]}, "structure_after_r2SCAN": {"cell_angstrom": [10.5, 10.5, 30.0], "elements": "O Si O O O O O O O O O O O Si Si Si O O Si Si O O O O Si Si O Si Si O Si O Si O O O O Si O Si Si O O O Si O O O O O Si O O O O O O O Si O Si O Si O O Si Si Si Si O O O O Hf O O O Hf O O O Hf O O Hf O O Hf Hf O O Hf O O O O Hf O O O O Hf Hf O Hf O Hf Hf O Hf O O O Hf O O Hf O O Hf O O O Hf Hf O Hf O O O O Hf Hf O O Hf O O O O O Hf O O O La O O La La O O O O O La O La La O O O La La", "tags": "10011000111011110011001000001110011011000111110101101001111000011100110012112122211122112221111112212122222121121222112122112111221221122111222111111111111111111111", "positions_angstrom": [[9.793, 8.483, 13.68], [8.002, 7.991, 6.285], [7.133, 3.147, 7.656], [7.831, 6.787, 9.877], [0.524, 6.61, 12.188], [8.863, 3.274, 5.748], [6.727, 7.056, 5.898], [1.797, 2.548, 8.735], [-0.005, 5.666, 16.0], [6.99, 4.5, 10.292], [3.181, 7.867, 10.166], [3.029, 1.208, 6.821], [0.812, 9.322, 11.751], [7.426, 8.886, 15.986], [8.068, 2.585, 13.426], [3.398, 8.285, 14.414], [7.755, 9.486, 5.623], [6.931, 1.698, 5.399], [3.528, 3.933, 11.823], [4.647, 9.989, 12.274], [6.109, 5.636, 8.031], [7.339, 0.576, 7.759], [-0.028, 3.547, 10.428], [2.779, 5.827, 8.637], [5.842, 5.8, 6.444], [6.678, 1.872, 8.526], [9.803, 2.257, 8.204], [6.895, 0.259, 6.201], [3.219, 9.398, 9.668], [0.482, 3.263, 17.043], [1.083, 4.499, 16.078], [10.271, 7.116, 8.416], [10.006, 3.238, 6.885], [1.654, 9.634, 9.241], [4.735, 3.281, 10.944], [5.298, 10.439, 6.203], [2.957, 5.305, 11.141], [6.347, 3.211, 10.998], [10.113, 4.796, 7.331], [2.876, 5.554, 7.037], [8.895, 7.682, 9.074], [6.931, 1.97, 10.114], [8.889, 9.718, 15.958], [3.662, 10.262, 10.971], [0.595, 8.059, 12.776], [8.766, 3.705, 14.367], [8.03, 8.326, 7.87], [4.108, 4.289, 13.282], [1.516, 6.285, 6.452], [7.69, 7.404, 16.527], [0.391, 9.805, 10.241], [4.183, 9.732, 8.368], [6.153, 9.838, 11.764], [0.881, 2.665, 6.236], [4.234, 6.1, 6.313], [9.496, 8.927, 10.005], [4.448, 0.673, 13.381], [4.116, 8.603, 13.012], [3.518, 6.315, 10.003], [3.01, 3.944, 6.843], [10.464, 6.344, 6.992], [6.355, 4.455, 5.629], [4.367, 0.51, 7.406], [3.973, 2.61, 15.694], [0.105, 0.886, 10.234], [6.523, 5.844, 9.569], [2.219, 2.569, 7.155], [7.271, 3.165, 6.043], [0.326, 2.331, 9.476], [5.135, 6.329, 10.207], [9.401, 7.14, 5.986], [5.075, 1.674, 8.309], [8.873, 9.114, 18.711], [8.852, 9.586, 23.871], [7.157, 6.777, 20.545], [0.692, 0.479, 15.122], [5.352, 8.123, 22.478], [8.802, 5.313, 20.196], [1.852, 0.346, 22.291], [1.853, 2.871, 22.479], [7.103, 0.38, 24.247], [5.244, 0.237, 20.118], [3.621, 1.463, 20.678], [5.405, 1.368, 18.468], [7.102, 7.004, 22.767], [3.601, 5.63, 24.238], [3.65, 6.763, 20.701], [0.015, 7.894, 18.873], [1.853, 9.588, 23.872], [3.604, 8.438, 24.298], [8.85, 0.34, 22.288], [7.006, 2.775, 18.85], [7.13, 1.46, 20.546], [9.218, 1.809, 12.628], [1.76, 6.783, 18.657], [8.772, 3.911, 18.618], [4.146, 4.783, 15.167], [3.603, 0.38, 24.242], [1.853, 8.121, 22.48], [6.82, 9.468, 20.043], [5.353, 5.597, 22.286], [1.968, 5.643, 20.257], [3.602, 1.755, 22.772], [8.852, 2.866, 22.482], [5.353, 4.34, 23.868], [7.099, 3.19, 24.297], [3.601, 7.006, 22.769], [-0.01, 2.711, 19.009], [7.101, 8.438, 24.294], [0.274, 9.144, 15.448], [7.275, 2.53, 16.816], [0.104, 3.187, 24.297], [5.566, 4.13, 18.459], [5.353, 9.589, 23.871], [8.854, 8.117, 22.479], [0.1, 5.628, 24.247], [8.81, 0.061, 20.116], [0.323, 4.302, 20.123], [8.856, 5.59, 22.286], [1.955, 0.263, 20.174], [1.847, 5.594, 22.288], [3.603, 3.19, 24.297], [7.057, 4.249, 20.433], [7.183, 7.924, 18.724], [0.102, 7.001, 22.772], [2.264, 2.955, 12.054], [5.317, 5.462, 20.056], [0.037, 6.788, 20.656], [0.103, 8.437, 24.299], [7.102, 5.631, 24.239], [8.989, 1.344, 18.57], [1.852, 4.338, 23.87], [7.101, 1.753, 22.773], [0.012, 1.476, 20.672], [3.437, 4.378, 19.875], [0.103, 1.752, 22.771], [5.352, 2.872, 22.477], [2.608, 4.82, 16.676], [1.378, 3.808, 14.61], [0.389, 9.482, 20.084], [5.355, 0.346, 22.29], [8.853, 4.338, 23.871], [0.1, 0.378, 24.243], [8.867, 6.571, 18.612], [1.725, 8.307, 14.026], [3.477, 7.952, 17.639], [3.676, 6.841, 15.077], [0.956, 8.7, 17.214], [8.098, 5.096, 16.342], [3.551, 2.9, 18.118], [5.949, 5.015, 15.584], [6.44, 9.44, 17.19], [6.873, 3.162, 12.508], [3.564, 9.689, 19.416], [6.762, 9.253, 14.581], [5.586, 0.833, 15.7], [7.451, 1.37, 14.344], [8.099, 10.06, 12.725], [0.215, 4.334, 12.45], [1.662, 1.529, 18.676], [3.562, 9.395, 15.59], [5.408, 6.898, 18.556], [2.455, 1.72, 14.037], [9.25, 1.658, 16.07]]}, "run_times": ["melt and quench of 2 cells with the learned potential PET-MAD, 64 runs (164 atoms): 2,375 to 5,383 s each on 4 vCPUs (AMD EPYC, Intel Xeon).", "r²SCAN relaxation, 128 runs (164 atoms): 133 to 978 s each on 16 vCPUs (AMD EPYC, Intel Xeon).", "HSE06 single point, 4 runs (164 atoms): 462 to 799 s each on 16 vCPUs (AMD EPYC, Intel Xeon)."]}